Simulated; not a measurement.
{"formula": "CaCrNpO6", "space_group": "P-31c", "property": "magnetic ordering temperature, exchange couplings and magnons", "method": {"name": "r²SCAN+U (U = 1 eV on Cr and 1 eV on Np) fit to collinear orders' energies, with a classical Monte Carlo", "program": "The DFT code and UppASD 6.0.2", "known_error": "On oxides and fluorides with a U it was mostly too low, and came within a quarter of the measured ordering temperature for 7 of 9 in our first test but only 1 of 11 in a second, where it gave 0.1 to 2 times the measured one, and it was far too high for a ferromagnetic iodide."}, "notes": ["These values belong to the calculated collinear order, which may well not be the real one, and another order would have others.", "The couplings are from the energies of collinear orders, with the relaxed crystal held. 10 runs were made, in cells of up to 36 atoms. The k-meshes have 48 to 75 points.", "The Curie–Weiss temperature is much rougher than an ordering temperature, and can have the wrong sign where couplings compete.", "A coupling's neighbours are the number of such pairs that an atom of its first site has, on average.", "With the same couplings, quantum spins S would have mean-field and Curie–Weiss temperatures (S + 1)/S times as large as these classical ones.", "With a U the couplings and magnons may still be too strong. Classical spins order too low, which can hide that in the temperature.", "The values leave out spin–orbit coupling.", "The remaining notes are on the crystal's structure and ground state.", "The ground state's two gaps alone don't show whether spin–orbit coupling has inverted the bands.", "In our tests on oxides, the gap in r²SCAN with a U missed measured ones by 0.5 eV on average, and was about as often too wide as too narrow.", "With spin–orbit coupling a gap in r²SCAN+U is usually too narrow, unless the bands are inverted, so it needn't be nearer the real one than the gap without.", "r²SCAN+U can choose the wrong magnetic order, or give one to a crystal that really has none."], "caution": "The crystal's structure or ground state is in some doubt; see the notes after the results.", "values": {"curie_temperature_K": 17, "mean_field_temperature_K": 25, "curie_weiss_temperature_K": 25, "model_keeps_the_order": true, "magnon_bandwidth_meV": 6.2, "spin_wave_stiffness_meV_Å2": 15, "exchange_stiffness_pJ_per_m": 0.15, "mean_spins_with_what_they_induce_μB": {"Cr": 3.0}, "chief_couplings": [{"pair": "Cr–Cr", "distance_Å": 5.28, "neighbours": 6, "J_meV": 0.98}, {"pair": "Cr–Cr", "distance_Å": 5.83, "neighbours": 6, "J_meV": 0.09}, {"pair": "Cr–Cr", "distance_Å": 7.86, "neighbours": 6, "J_meV": -0.01}]}, "structure": {"cell": {"a": 5.283, "c": 9.926}, "sites": [["Ca", "2b", 0, 0, 0], ["Cr", "2c", "1/3", "2/3", 0.25], ["Np", "2d", "2/3", "1/3", 0.25], ["O", "12i", 0.0052, 0.3636, 0.143]], "relaxed_in": "r²SCAN+U (U = 1 eV on Cr and 1 eV on Np)", "starting_structure": "a calculated one from the Alexandria database"}, "ground_state": {"method": "r²SCAN+U", "program": "dft", "energy_above_hull_meV_per_atom": 148, "magnetic_order": "ferromagnetic", "kind_of_order_is_decided_in_this_method": false}, "notes_on_the_results": {"notes": ["They are fitted to E = −Σ J e·e over pairs of unit vectors, so a positive J favours parallel spins. There are 3 couplings, out to 7.9 Å, which take in those of longer bonds. The fit misses the energies by 0.00 meV per spin, where those energies span 4.3 meV per spin.", "All of one atom's couplings add up to: Cr +6.39 meV.", "In the model this order is stable against every small turn, so no spiral, canting or other order lies lower.", "The magnons are from linear spin-wave theory without anisotropy. Their stiffness is the geometric mean of three principal values that run from 4.3 to 28 meV Å².", "The remaining notes are on the crystal's structure and ground state.", "The magnetic order is undecided, since the lowest states are too close to rank with confidence.", "The gap depends on the order: in r²SCAN+U and on the same k-points, another state, with opposed spins and no net moment, has a gap that is 0.06 eV wider."]}, "run_times": {"this_property": ["r²SCAN+U single point, 2 runs (18 atoms, 75 k-points, spin-polarised): 25 to 37 s each on 4 vCPUs (AMD EPYC).", "r²SCAN+U single point, 8 runs (36 atoms, spin-polarised): from 24 s to 1.7 min (both of those: 48 k-points) on 16 vCPUs, summing to 5.7 min.", "UppASD, classical Heisenberg Monte Carlo temperature scan with the model's ground state and spin waves (2 spins and 18 couplings per cell, supercells of some thousands of spins): 31 s on 16 vCPUs (AMD EPYC).", "Together these used 1.7 vCPU-hours."]}}